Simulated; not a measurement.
{"formula": "YbTaRu2", "space_group": "P4/mmm", "property": "orbital make-up of the electronic states", "method": {"name": "r²SCAN, with Löwdin's projections of the states", "program": "our DFT code", "known_error": "In our tests on 61 crystals, our DFT code and VASP agreed within 0.05 eV on a centre and 1 point on a share nine times in ten, but another choice of orbitals often changes a share by 10 to 60% of itself, and typically moves a centre by 0.1 eV, or by 0.3 for an early metal's d and 0.7 for a metal's p."}, "notes": ["Our DFT code projects the states on free atoms' orbitals, made orthogonal by Löwdin's method, and our own script averages over energy, so counts and shares are approximate.", "A shell's centre is the mean energy of the middle 80% of its filled states, over all its element's atoms, and its marks are the means around their 10% and 90% points. Its count includes its share of the bonds, so a formally empty shell has one too.", "Energies are from the Fermi level, and states are counted down to −12 eV, or −17 for Yb 5d and Ta 5d. A shell may have gaps between its marks, so its centre is a mean and needn't be a level. Weight in a distant band can pull a mark far out, and the centre too.", "Densities of states are of both spins, and are converged to about 5%, except beside narrow peaks and in dips. Those at the Fermi level are averaged over about 0.1 eV, so beside a steep edge they take in its tail.", "The rest of the states lies in shells that aren't named, such as most elements' outer s, or in no orbital, as between the atoms. Most metals' empty p shells aren't projected on, so their neighbours' counts and shares take in part of that weight.", "The d shell of Yb is wide enough to take in part of the neighbours' states, so its weight in the filled states and at the Fermi level can be too high.", "These states are calculated without spin–orbit coupling, which would split Ta 5d and Yb 4f.", "The remaining notes are on the crystal's structure and ground state.", "r²SCAN binds trivalent Yb too weakly, by about 0.6 eV for each Yb atom beyond its usual error, and divalent YbCl₂ by 0.4, in our tests against measurement. It also puts Yb's filled 4f levels too high, which narrows the gap of a compound of divalent Yb or closes it.", "r²SCAN can give a metal moments that are too large, or that the real one lacks, and can choose the wrong order."], "structure": {"cell": {"a": 3.193, "c": 6.746}, "sites": [["Yb", "1a", 0, 0, 0], ["Ta", "1b", 0, 0, 0.5], ["Ru", "2h", 0.5, 0.5, 0.2813]], "relaxed_in": "r²SCAN", "starting_structure": "a guess, made by putting other elements into another crystal's structure, and relaxing or resizing it with learned potentials"}, "values": {"filled_shells": {"Yb 5d": {"electrons_per_atom": 2.1, "centre_eV": -2.35, "lower_mark_eV": -4.6, "upper_mark_eV": -0.7}, "Yb 4f": {"electrons_per_atom": 13.4, "centre_eV": -1.08, "lower_mark_eV": -1.7, "upper_mark_eV": -0.5}, "Ta 5d": {"electrons_per_atom": 3.6, "centre_eV": -3.28, "lower_mark_eV": -4.7, "upper_mark_eV": -1.2}, "Ru 4d": {"electrons_per_atom": 7.4, "centre_eV": -2.51, "lower_mark_eV": -4.3, "upper_mark_eV": -1.0}}, "states_at_the_fermi_level_per_eV_per_atom": 1.1, "mean_states_per_eV_per_atom_in_ranges_from_the_fermi_level": {"−1.5 to 0 eV": 2.75, "−0.3 to 0 eV": 0.68, "0 to 0.3 eV": 0.66, "0 to 1.5 eV": 0.74}, "shares_at_the_fermi_level_percent": {"Yb 4f": 74, "Ru 4d": 12, "Yb 5d": 5, "Ta 5d": 4, "the rest": 6}, "states_at_the_fermi_level_per_eV_per_atom_of_its_element": {"Yb 5d": 0.22, "Yb 4f": 3.25, "Ta 5d": 0.16, "Ru 4d": 0.26}}, "ground_state": {"method": "r²SCAN", "program": "our DFT code", "energy_above_hull_meV_per_atom": 0, "magnetic_order": "ferromagnetic", "kind_of_order_is_decided_in_this_method": false}, "notes_on_the_results": {"notes": ["Within 1.5 eV of the Fermi level the density of states, per eV and atom and averaged over about 0.1 eV, is highest (6.45) at −1.15 eV. It stays above half of that from −1.38 to −0.98 eV. Within 1.5 eV of the Fermi level it is lowest (0.23) at +0.35 eV."]}, "run_times": {"this_property": ["Our DFT code, r²SCAN single point with density of states (4 atoms, 6,912 k-points, 23×23×23 k-mesh for the density of states, spin-polarised): 5.0 min on 16 vCPUs (Intel Xeon)."]}}